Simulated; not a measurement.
{"formula": "NiTe", "space_group": "R3m", "property": "band gap", "method": {"name": "HSE06, without phonons or spin–orbit coupling", "program": "dft", "known_error": "In our tests HSE06 closed several narrow gaps, of up to 0.3 eV, and an optical one of 0.75 eV. A zero can also be false where the real crystal has a lower symmetry."}, "notes": ["The calculation keeps the crystal's symmetry, so it could miss a gap that needs orbitals or charges to order, or atoms to pair."], "structure": {"cell": {"a": 10.474, "c": 3.623}, "sites": [["Ni", "9b", 0.0823, 0.9177, 0], ["Te", "9b", 0.2196, 0.7804, 0.1511]], "relaxed_in": "r²SCAN", "starting_structure": "a calculated one from the Open Quantum Materials Database"}, "values": {"band_gap_eV": 0.0, "band_gap_with_spin_orbit_eV": null}, "ground_state": {"method": "r²SCAN", "program": "dft", "energy_above_hull_meV_per_atom": 4, "band_gap_eV": 0.0, "band_gap_with_spin_orbit_eV": 0.0, "magnetic_order": "none"}, "notes_on_the_results": {"notes": ["HSE06 with spin–orbit coupling wasn't run, since so plain a metal would have no gap with it either."]}, "run_times": {"this_property": ["HSE06 single point with band energies (6 atoms, 128 k-points, bands at 7 k-points): 30 s on 16 vCPUs (AMD EPYC).", "HSE06 single point (6 atoms, 128 k-points): 12 s on 16 vCPUs (AMD EPYC).", "Together these used 11 vCPU-minutes."]}}